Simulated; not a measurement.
{"formula": "CdAl4As4Se", "space_group": "R3m", "property": "electric field gradients and quadrupole couplings", "method": {"name": "r²SCAN", "program": "dft", "known_error": "In our tests on 74 crystals, 83 quadrupole couplings of various elements lay typically 10% from the measured ones, and within 25% four times in five, though small ones can be far off."}, "notes": ["The gradients are for atoms at rest. Vzz is the tensor's principal value of largest size. A coupling is the size of eQVzz/h, for the isotope's tabulated quadrupole moment Q (Stone, IAEA, INDC(NDS)-0833, 2021). A site's number counts its element's sites in the structure's order.", "The remaining notes are on the crystal's structure and ground state.", "The gap in r²SCAN is typically 20 to 30% too narrow, by our tests."], "structure": {"cell": {"a": 4.05, "c": 50.354}, "sites": [["Cd", "3a", 0, 0, 0], ["Al", "3a", 0, 0, 0.1964], ["Al", "3a", 0, 0, 0.4], ["Al", "3a", 0, 0, 0.5944], ["Al", "3a", 0, 0, 0.7982], ["As", "3a", 0, 0, 0.0512], ["As", "3a", 0, 0, 0.2455], ["As", "3a", 0, 0, 0.4491], ["As", "3a", 0, 0, 0.8473], ["Se", "3a", 0, 0, 0.642]], "relaxed_in": "r²SCAN", "starting_structure": "a calculated one, made by putting other elements into a structure from the Materials Project or the Crystallography Open Database and relaxing it with the learned potential PET-OMat"}, "values": {"sites": {"Cd": {"Vzz_1e21_V_per_m2": -10.4, "asymmetry": 0.0}, "Al1": {"Vzz_1e21_V_per_m2": 0.166, "asymmetry": 0.0, "isotope": "27Al", "quadrupole_coupling_size_MHz": 0.587, "highest_NQR_line_MHz": 0.176}, "Al2": {"Vzz_1e21_V_per_m2": 0.27, "asymmetry": 0.0, "isotope": "27Al", "quadrupole_coupling_size_MHz": 0.941, "highest_NQR_line_MHz": 0.282}, "Al3": {"Vzz_1e21_V_per_m2": 0.85, "asymmetry": 0.0, "isotope": "27Al", "quadrupole_coupling_size_MHz": 3.01, "highest_NQR_line_MHz": 0.903}, "Al4": {"Vzz_1e21_V_per_m2": 0.2, "asymmetry": 0.0, "isotope": "27Al", "quadrupole_coupling_size_MHz": 0.715, "highest_NQR_line_MHz": 0.215}, "As1": {"Vzz_1e21_V_per_m2": 3.62, "asymmetry": 0.0, "Vzz_axis": "along c (towards a neighbouring Cd)", "isotope": "75As", "quadrupole_coupling_size_MHz": 27.2, "highest_NQR_line_MHz": 13.6}, "As2": {"Vzz_1e21_V_per_m2": -1.36, "asymmetry": 0.0, "Vzz_axis": "along c (towards a neighbouring Al)", "isotope": "75As", "quadrupole_coupling_size_MHz": 10.2, "highest_NQR_line_MHz": 5.12}, "As3": {"Vzz_1e21_V_per_m2": -1.37, "asymmetry": 0.0, "Vzz_axis": "along c (towards a neighbouring Al)", "isotope": "75As", "quadrupole_coupling_size_MHz": 10.3, "highest_NQR_line_MHz": 5.17}, "As4": {"Vzz_1e21_V_per_m2": -1.39, "asymmetry": 0.0, "Vzz_axis": "along c (towards a neighbouring Al)", "isotope": "75As", "quadrupole_coupling_size_MHz": 10.5, "highest_NQR_line_MHz": 5.23}, "Se": {"Vzz_1e21_V_per_m2": 10.8, "asymmetry": 0.0}}}, "ground_state": {"method": "r²SCAN", "program": "dft", "energy_above_hull_meV_per_atom": 11, "magnetic_order": "none"}, "notes_on_the_results": {"notes": ["By Löwdin's projections, As1's p orbital along the axis of Vzz holds 1.45 electrons, and the two across it 1.31 each on average; As3's p orbital along the axis of Vzz holds 1.32 electrons, and the two across it 1.30 each on average; As4's p orbital along the axis of Vzz holds 1.31 electrons, and the two across it 1.30 each on average. These counts move charge from anions to cations, so they compare only between sites with like neighbours, and to about 0.03 electron. In our tests an imbalance of under 0.2 electron followed the gradient poorly."]}, "run_times": {"this_property": ["r²SCAN single point with electric field gradients (10 atoms, 196 k-points): 21 s on 4 vCPUs (AMD EPYC).", "r²SCAN single point (10 atoms, 196 k-points): 24 s on 4 vCPUs (AMD EPYC).", "Together these used 3.0 vCPU-minutes."]}}